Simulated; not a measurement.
{"formula": "MgV6O15", "space_group": "Cm", "property": "surface energy and work function", "of": {"face": "(2 0 1)", "terminations": ["half a plane of O, with Mg at 0.34 Å beneath it as cut", "half a plane of O, with V at 0.66 Å beneath it as cut"]}, "method": {"name": "r²SCAN on a slab", "program": "dft", "known_error": "In our r²SCAN tests on four faces of Fe and Ni, work functions were 0.25 to 1.0 eV too low, and Fe's mean surface energy matched measurement; other magnets' are untested."}, "notes": ["The slab was started in the crystal's magnetic order, and no other was tried at the face.", "The surface stress is rough: in our test on one face of a metal, it went from 0.8 to 1.9 N/m with the mesh and the thickness.", "The moments are sizes, for each element's outermost atoms, however deep those lie. Each is within a sphere whose radius is about 0.4 of its atom's shortest bond, so a change in that bond at the face changes the value by that alone.", "The cut leaves half of one plane on each side, and a face that ends in a whole plane can have very different values.", "The cut breaks 7.6 V–O (2.04 to 2.49 Å) and 3.8 Mg–O (2.19 Å) bonds per nm², for the two new faces together.", "The slab's two sides differ, so its energy and stress are their means, and any pair of numbers is in the order of the terminations.", "The slab's atoms weren't shaken in DFT, so any distortion that orders the orbitals at the face may have been missed. In our tests with a U on six faces whose ions have a choice of orbitals, shaking lowered two surface energies, by 12 and 23%.", "The slab is bare and stoichiometric. A learned potential (PET-OMat) chose its cut and starting positions, from which r²SCAN relaxed it, with its middle held. A reconstruction may have been missed, and no other thickness was tried.", "The remaining notes are on the crystal's structure and ground state.", "Without a U, r²SCAN can turn an insulating oxide or halide with moments into a metal.", "r²SCAN can give a metal moments that are too large, or that the real one lacks, and can choose the wrong order."], "caution": "Some of these results are doubtful; see the notes after them.", "values": {"mean_surface_energy_J_per_m2": 0.32, "work_function_eV": [5.4, 6.35], "mean_tensile_surface_stress_averaged_over_directions_N_per_m": -0.6, "outer_atoms_move_out_from_slab_middle_A": [{"O": 0.24}, {"O": 0.24}], "moment_within_spheres_of_topmost_atoms_μB": [{"V": 0.09}, {"V": 0.06}], "their_moment_within_spheres_in_the_crystal_μB": [{"V": 0.1}, {"V": 0.29}]}, "structure": {"cell": {"a": 15.395, "b": 3.561, "c": 10.105, "beta": 111.85}, "sites": [["Mg", "2a", 0, 0, 0], ["V", "2a", 0.0908, 0, 0.7346], ["V", "2a", 0.27, 0, 0.0433], ["V", "2a", 0.3184, 0, 0.7409], ["V", "2a", 0.6357, 0, 0.516], ["V", "2a", 0.6848, 0, 0.2075], ["V", "2a", 0.8499, 0, 0.5049], ["O", "2a", 0.0868, 0, 0.8957], ["O", "2a", 0.162, 0, 0.5787], ["O", "2a", 0.2186, 0, 0.1994], ["O", "2a", 0.2465, 0, 0.857], ["O", "2a", 0.3422, 0, 0.5605], ["O", "2a", 0.3809, 0, 0.1083], ["O", "2a", 0.4235, 0, 0.8726], ["O", "2a", 0.534, 0, 0.4017], ["O", "2a", 0.5685, 0, 0.1188], ["O", "2a", 0.6129, 0, 0.7004], ["O", "2a", 0.7076, 0, 0.4059], ["O", "2a", 0.736, 0, 0.0558], ["O", "2a", 0.7981, 0, 0.6965], ["O", "2a", 0.8578, 0, 0.3533], ["O", "2a", 0.977, 0, 0.6265]], "relaxed_in": "r²SCAN", "starting_structure": "a calculated one from the Materials Project", "slab": {"atoms": 66, "thickness_A": 14.6, "surface_cell": {"a": 3.56, "b": 14.91, "gamma": 83.1}}}, "ground_state": {"method": "r²SCAN", "program": "dft", "energy_above_hull_meV_per_atom": 50, "magnetic_order": "ferromagnetic", "kind_of_order_is_decided_in_this_method": false}, "notes_on_the_results": {"notes": ["Relaxing moves Mg atoms by up to 1.3 Å, so the values are of a face that has rearranged, and may no longer end as it was cut.", "The atoms of so soft a crystal can stay where the learned potential left them, with forces under the limit, so the outer atoms' moves are unsure.", "In r²SCAN+U (U = 1 eV on V) the crystal is a metal. Here it's relaxed and cut without the U, which our slabs keep only for closed shells, or for magnets with a clear gap. The slab's d or f electrons may still have settled in other orbitals than the crystal's, which isn't checked directly.", "The remaining notes are on the crystal's structure and ground state.", "The crystal's relaxation moved far from the starting structure.", "The crystal's relaxation began in space group P1 with 22 atoms in the primitive cell, and ended within 0.03 Å of the higher symmetry of space group Cm.", "The magnetic order is undecided, since the lowest states are too close to rank with confidence.", "The ground state's Fermi level lies about 0.9 eV above a gap of about 1.3 eV, with 2 electrons between them for every 22 atoms."]}, "run_times": {"this_property": ["The learned potential PET-OMat, first guess at the structure, which DFT may not use (22 atoms): 11 s on 4 vCPUs (AMD EPYC).", "The learned potential PET-OMat, screening and relaxations of candidate slabs, 4 runs: from 3.9 min (at most 96 atoms, 1 face) to 8.9 min (at most 96 atoms, 13 faces) on 16 vCPUs (AMD EPYC), summing to 24 min.", "r²SCAN relaxation in a fixed cell, 4 runs (spin-polarised, cell with vacuum): from 2.2 min (44 atoms, 44 k-points, 8 steps) to 13 min (88 atoms, 30 k-points, 7 steps) on 16 vCPUs, summing to 25 min.", "r²SCAN single point, 7 runs (spin-polarised): from 3.1 min (66 atoms, 64 k-points, cell with vacuum) to 7.6 min (22 atoms, 960 k-points) on 16 vCPUs, summing to 41 min.", "Together these used 24 vCPU-hours.", "These runs were for 4 cuts of its faces together."]}}